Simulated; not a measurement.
{"formula": "Ba2MnIrO6", "space_group": "Fm-3m", "property": "Mössbauer parameters", "of": {"nucleus": "193Ir"}, "method": {"name": "r²SCAN", "program": "dft", "known_error": "In our tests its isomer shifts missed 7 measured ones by 0.12 mm/s on average, of a range of 2.5, but none was in an alloy."}, "notes": ["The parameters are for atoms at rest. They are calculated with harder PAW data than usual. Velocities are for the γ ray of 73 keV. They are calculated without the U, on the structure and in the magnetic order that r²SCAN+U gave.", "The hyperfine field rests on the calculated magnetic order, leaves out its orbital and dipolar parts, which can be as large, and isn't given as a value. It has hardly been tested at this nucleus, and may be several times off.", "The isomer shift is against Ir metal, from the density at the nucleus by a straight line that is fitted to the measured shifts of 7 sites. So few sites make the known error itself unsure, and five of them are complex ions, which we calculated in salts of our own choice.", "The values leave out spin–orbit coupling.", "The remaining notes are on the crystal's structure and ground state.", "With spin–orbit coupling a gap in r²SCAN+U is usually too narrow, so it needn't be nearer the real one than the gap without.", "The magnetic orders were compared without spin–orbit coupling, which is strong on Ir, and can change which is lowest.", "r²SCAN+U can choose the wrong magnetic order, or give one to a crystal that really has none."], "caution": "The crystal's structure or ground state is in some doubt; see the notes after the results.", "structure": {"cell": {"a": 8.161}, "sites": [["Ba", "8c", 0.25, 0.25, 0.25], ["Mn", "4a", 0, 0, 0], ["Ir", "4b", 0.5, 0.5, 0.5], ["O", "24e", 0.2622, 0, 0]], "relaxed_in": "r²SCAN+U (U = 1.7 eV on Mn)", "starting_structure": "a calculated one from the Alexandria database"}, "values": {"sites": {"Ir": {"isomer_shift_mm_per_s": 0.59, "quadrupole_splitting_mm_per_s": 0, "contact_hyperfine_field_T": null}}}, "ground_state": {"method": "r²SCAN+U", "program": "dft", "energy_above_hull_meV_per_atom": 21, "magnetic_order": "ferrimagnetic"}, "notes_on_the_results": {"notes": ["At Ir the calculation gives a contact hyperfine field of +133.0 T, counted as positive along the crystal's net spin moment.", "By Löwdin's projections, Ir's d orbitals hold 6.61 electrons. These counts move charge from anions to cations, so they compare only between sites with like neighbours, and to about 0.03 electron.", "The remaining notes are on the crystal's structure and ground state.", "The electrons with a U may settle in several states, and this is the lowest that a search found in this cell.", "The crystal has moments on Ir, which has no U, and in our tests on such compounds so narrow a gap in r²SCAN+U was typically a seventh of HSE06's."]}, "run_times": {"this_property": ["r²SCAN single point, 3 runs (10 atoms, spin-polarised): from 9 s (4×4×4 k-mesh) to 36 s (9×9×9 k-mesh) on 4 vCPUs (AMD EPYC), summing to 73 s.", "r²SCAN single point with electric field gradients (10 atoms, 14×14×14 k-mesh, spin-polarised, 800 eV cutoff): 44 s on 16 vCPUs (AMD EPYC).", "r²SCAN single point with electric field gradients (10 atoms, 11×11×11 k-mesh, spin-polarised, 800 eV cutoff): 82 s on 4 vCPUs (AMD EPYC).", "Together these used 22 vCPU-minutes."]}}